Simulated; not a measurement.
{"formula": "Nb4C3P", "space_group": "P6_3/mmc", "property": "relaxed structure and formation energy", "method": {"name": "r²SCAN", "program": "dft", "known_error": "On alloys and other crystals with few anions or none in our tests, it missed measured formation enthalpies by 0.05 eV per atom and volumes by 1.5% on average. Its competing phases and elements may have used any of our builds. Put on one zero, their energies agreed within 0.13 meV per atom in nine of ten, but about one magnetic run in fifty ended in another state."}, "notes": ["A learned potential took the relaxation's first steps, and DFT finished it. No distortion of lower symmetry was looked for, except any that an order of spins or orbitals brings, so the crystal may be unstable against one.", "The hull is built from a list of measured and predicted phases of these elements, in the same method. Most of those were relaxed by a learned potential and then loosely by DFT, which in a few left the potential's cell as it was.", "In our tests the cohesive energies of 22 transition metals missed by 0.4 eV per atom on average, and a compound carries its elements' errors in proportion.", "The states at the Fermi level are averaged over about 0.1 eV.", "A label such as Nb1 counts that element's sites, in the structure's order.", "The formation energy is relative to bcc Nb, graphite and black P (measured enthalpies usually start from red P or else from white P, which lies higher).", "Our list of phases has no other structure of this formula, so none was compared."], "structure": {"cell": {"a": 3.221, "c": 22.073}, "sites": [["Nb", "4e", 0, 0, 0.1702], ["Nb", "4f", "1/3", "2/3", 0.0604], ["C", "2a", 0, 0, 0], ["C", "4f", "1/3", "2/3", 0.616], ["P", "2c", "1/3", "2/3", 0.25]], "relaxed_in": "r²SCAN", "before_relaxation": {"source": "a calculated one from the Open Quantum Materials Database", "space_group": "P6_3/mmc", "cell": {"a": 3.229, "c": 22.25}, "sites": [["Nb", "4e", 0, 0, 0.1701], ["Nb", "4f", "1/3", "2/3", 0.0601], ["C", "2a", 0, 0, 0], ["C", "4f", "1/3", "2/3", 0.616], ["P", "2c", "1/3", "2/3", 0.25]]}}, "values": {"formation_energy_eV_per_atom": -0.752, "energy_above_hull_meV_per_atom": 20, "cohesive_energy_eV_per_atom": 7.25, "band_gap_eV": 0.0, "states_at_fermi_level_per_eV_per_atom": 0.24, "unenhanced_sommerfeld_coefficient_mJ_per_K2_per_mol_of_atoms": 0.57, "density_g_per_cm3": 7.35, "volume_Å3_per_atom": 12.39, "magnetic_order": "none", "dimensions_of_bonding": 3, "is_polar": false, "nearest_neighbours_Å": {"Nb–C": 2.21, "Nb–P": 2.56}, "neighbours": {"Nb1": "3 C at 2.21 Å, 3 P at 2.56 Å and 10 Nb (3 at 3.06, 6 at 3.22 and 1 at 3.52 Å) [NbC₃P₃ octahedron, angles 78 to 94°]", "Nb2": "6 C (3 at 2.23 and 3 at 2.29 Å) and 12 Nb (3 at 3.06, 6 at 3.22 and 3 at 3.25 Å) [NbC₆ octahedron]", "C1": "6 Nb at 2.29 Å", "C2": "6 Nb (3 at 2.21 and 3 at 2.23 Å)", "P": "6 Nb at 2.56 Å"}, "lowest_mixture_of_other_formulas": [{"formula": "Nb6C5", "space_group": "P3_112", "share_of_atoms": 0.573, "formation_energy_eV_per_atom": -0.702, "structure_is_by_analogy": true}, {"formula": "Nb3CP2", "space_group": "P6_3/mmc", "share_of_atoms": 0.375, "formation_energy_eV_per_atom": -0.986, "structure_is_from": "our own calculations"}, {"formula": "C", "share_of_atoms": 0.052}], "energy_above_that_mixture_meV_per_atom": 20}, "notes_on_the_results": {"notes": ["Through its 3 C and 3 P, Nb1 shares a face with 1 Nb, edges with 9 Nb, and corners with 9 Nb (Nb–C/P–Nb 137 to 179°). Through its 6 C, Nb2 shares edges with 12 Nb, and corners with 6 Nb (Nb–C–Nb 179 to 180°).", "No lower state came from starting with parallel spins.", "Its electrons could fill whole bands, but these overlap the next by at least 1.69 eV."]}, "run_times": {"relaxation_and_ground_state": ["The learned potential PET-MAD, first guess at the structure, which DFT may not use (16 atoms): 9 s on 4 vCPUs (Intel Xeon).", "r²SCAN single point, 5 runs (16 atoms): from 9 s (49 k-points, spin-polarised) to 32 s (242 k-points, spin-polarised, light settings) on 4 vCPUs (Intel Xeon), summing to 85 s.", "r²SCAN relaxation (16 atoms, 288 k-points, 5 steps): 12 s on 16 vCPUs (Intel Xeon).", "r²SCAN single point with band energies (16 atoms, 288 k-points, bands at 106 k-points): 23 s on 16 vCPUs (Intel Xeon).", "Together these used 16 vCPU-minutes."]}}